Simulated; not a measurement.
{"formula": "NdAlGe", "space_group": "I4_1md", "property": "sound speeds, the Debye temperature, and rough estimates of the thermal conductivity", "method": {"name": "Christoffel's equation for sound, starting from the crystal as relaxed in MS2", "program": "VASP 6.6.1", "run_in": "MS2", "by_quantity": ["Debye temperature, longitudinal speed of sound, transverse speed of sound: MS2, from the elastic constants"], "in_general": "The elastic constants, from strained cells in the ground state's own method, give the speeds and the Debye temperature. Cahill's model gives the conductivity of a glass, and Slack's formula a rough one for the crystal, with no scattering calculated and the anharmonicity guessed from Poisson's ratio. In our test on 51 measured crystals, with r²SCAN's elastic constants, Slack's was typically off by a factor of 2.6, either way. The ground state's own program gives the stresses. Our own scripts fit the elastic constants to them, and apply the published formulas.", "caveats": ["Our PAW files hold the 4f electrons of Nd in the core, as those of a trivalent ion, so its 4f moments and levels are left out unless a method treats that shell by name."]}, "structure": {"cell": {"a": 4.208, "c": 14.64}, "sites": [["Nd", "4a", 0, 0, 0], ["Al", "4a", 0, 0, 0.4156], ["Ge", "4a", 0, 0, 0.581]], "relaxed_in": "MS2", "starting_structure": "a calculated one from the Materials Project"}, "values": {"longitudinal_sound_speed_of_a_polycrystal_in_km/s": 5.19, "shear_sound_speed_of_a_polycrystal_in_km/s": 3.14, "Debye_mean_of_the_sound_speeds_in_km/s": 3.46, "highest_sound_speed_in_any_direction_in_km/s": 5.53, "lowest_sound_speed_in_any_direction_in_km/s": 2.66, "acoustic_impedance_of_a_polycrystal_in_MRayl": 32.5, "Debye_temperature_from_the_elastic_constants_in_K": 369, "least_lattice_thermal_conductivity_at_300_K_by_Cahill's_model_in_W/(m_K)": 0.75, "lattice_thermal_conductivity_at_300_K_by_Slack's_formula_in_W/(m_K)": null}, "notes_on_the_results": {"notes": ["Sound, from the elastic constants by VASP's MS2: in a polycrystal 5.19 km/s lengthwise and 3.14 in shear, from a bulk modulus of 86.6 GPa, a shear modulus of 61.5 GPa and a density of 6.25 g/cm³. Its acoustic impedance is 32.5 MRayl.", "The three waves' speeds in km/s are 4.73, 3.52 and 3.25 along a; 5.53, 3.25 and 3.25 along c. Over all directions they range from 2.66 to 5.53.", "Debye temperature: 369 K, from a mean speed of 3.46 km/s, which is over the single crystal's directions and weights the slowest waves most.", "Cahill's model gives 0.75 W/(m K) at 300 K for the conductivity that its lattice would have as a glass, which is roughly the least that it could have.", "In MS2 it is a metal, whose electrons carry and scatter heat, so Slack's estimate is left out."]}, "run_times": {"this_calculation": ["The learned potential PET-OMat, finite-difference Hessian to precondition DFT's relaxation, 4 runs (6 atoms): 10 to 13 s each on 4 vCPUs (AMD EPYC), summing to 47 s.", "VASP, MS2 relaxation in a fixed cell for the elastic constants, 4 runs (6 atoms, 16×16×16 k-mesh): from 18 min (2 steps) to 1.8 h (3 steps) on 32 vCPUs (AMD EPYC), summing to 3.4 h.", "Together these used 108 vCPU-hours."]}}